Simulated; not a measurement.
{"formula": "Pr3RuO7", "space_group": "Amm2", "property": "phonon spectrum", "method": {"name": "harmonic phonons by finite displacements in r²SCAN", "program": "Our DFT code for the forces and phonopy 4.13 for the interpolation, with our own scripts for the force constants and sums", "known_error": "In our tests of r²SCAN, 11 of 136 crystals with a measured structure had an imaginary mode, and in 7 crystals whose lowest mode was at 20i to 73i cm⁻¹, VASP's lay within 9 cm⁻¹ of it."}, "notes": ["Its magnetic state has less symmetry than its space group, as has any distortion that comes with it, which can split modes, and where it makes two kinds of one named point, the softer is listed.", "The LO–TO splitting is from Born charges and ε∞ found by perturbation theory in our DFT code with PBEsol+U, on the crystal as relaxed in PBEsol+U, with a U of 3.5 eV on Ru, so the longitudinal modes and the highest frequency are less sure than the rest.", "The zone's boundary is listed only where a wave doubles the cell.", "A negative frequency is an imaginary one.", "Wavevectors q are in the reciprocal axes of the conventional cell. After ≡ comes the shortest equivalent one.", "Our tests of these vibrations against measurement had no crystal with a partly filled 4f shell in the core.", "The remaining notes are on the crystal's structure and ground state.", "Pr is calculated as trivalent, with its 4f electrons held in the core, so their moment and levels are left out. Its PAW file is pslibrary's, regenerated with an added f projector that was set by agreement with VASP.", "Pr's filled 4f level can really lie above the anions' bands, and narrow the gap greatly.", "r²SCAN can choose the wrong magnetic order, or give one to a crystal that really has none."], "caution": "Some of these results are doubtful; see the notes after them.", "values": {"has_imaginary_modes": null, "highest_frequency_cm-1": 719, "optical_frequencies_at_gamma_cm-1": [62, 72, 75, 83, 90, 91, 106, 106, 131, 136, 139, 139, 144, 144, 152, 163, 168, 183, 200, 201, 201, 229, 254, 262, 266, 267, 287, 298, 299, 306, 326, 328, 336, 341, 351, 356, 362, 362, 370, 378, 382, 386, 391, 402, 415, 418, 431, 443, 454, 464, 472, 473, 476, 502, 534, 538, 547, 552, 554, 582, 610, 664, 719], "frequencies_at_zone_boundary_cm-1": {"q = (0, 1/2, 1/2)": [6, 30, 60, 66, 67, 77, 81, 93, 108, 109, 117, 124, 132, 135, 141, 147, 152, 162, 163, 172, 177, 196, 208, 210, 222, 250, 264, 273, 278, 288, 291, 306, 307, 320, 330, 335, 337, 351, 363, 366, 371, 374, 381, 384, 398, 408, 413, 416, 417, 423, 441, 445, 465, 480, 482, 517, 518, 536, 543, 561, 566, 576, 602, 647, 680, 717], "q = (1/2, 1/2, 1/2)": [14, 20, 63, 68, 86, 92, 97, 98, 103, 110, 115, 127, 132, 138, 141, 143, 158, 168, 179, 184, 186, 194, 201, 204, 214, 214, 255, 286, 295, 300, 301, 311, 312, 314, 323, 329, 343, 346, 364, 369, 374, 378, 380, 394, 402, 404, 409, 410, 417, 423, 441, 444, 457, 471, 493, 509, 532, 533, 543, 548, 590, 603, 619, 620, 697, 706], "q = (1/2, 0, 0)": [49, 52, 64, 73, 79, 79, 81, 96, 106, 118, 119, 119, 132, 133, 143, 145, 145, 151, 160, 164, 192, 198, 210, 214, 214, 221, 254, 282, 291, 292, 312, 314, 316, 316, 328, 344, 352, 360, 360, 362, 371, 376, 380, 382, 386, 401, 404, 418, 427, 429, 433, 453, 461, 481, 498, 503, 516, 522, 530, 533, 589, 594, 599, 617, 702, 703], "q = (0, 0, 1) ≡ (0, 1, 0)": [57, 62, 72, 76, 81, 85, 88, 94, 96, 102, 111, 117, 118, 138, 144, 145, 145, 153, 155, 167, 169, 186, 192, 218, 237, 261, 266, 274, 275, 281, 298, 301, 302, 309, 310, 321, 356, 360, 363, 367, 367, 378, 386, 389, 392, 403, 404, 416, 422, 435, 438, 462, 469, 488, 492, 506, 524, 534, 544, 557, 561, 573, 623, 665, 676, 715], "q = (1/2, 0, 1) ≡ (1/2, 1, 0)": [58, 64, 68, 78, 84, 93, 100, 100, 104, 108, 116, 119, 126, 131, 131, 139, 143, 146, 162, 169, 198, 206, 208, 211, 212, 216, 251, 280, 283, 286, 303, 309, 315, 321, 331, 332, 348, 355, 361, 361, 374, 382, 389, 394, 395, 399, 416, 416, 417, 423, 437, 455, 464, 466, 494, 516, 518, 526, 557, 561, 597, 609, 610, 628, 697, 708]}, "dispersion_cm-1": {"(ζ, 0, 0)": {"ζ = 0": [0, 0, 0, 62, 72, 75, 83, 90, 91, 106, 107, 131, 136, 139, 139, 144, 144, 152, 163, 168, 183, 200, 201, 201, 229, 254, 266, 267, 287, 297, 299, 306, 316, 326, 336, 341, 342, 351, 356, 362, 370, 378, 381, 386, 391, 402, 415, 419, 427, 431, 450, 454, 464, 472, 473, 502, 503, 534, 547, 552, 554, 581, 610, 631, 664, 719], "ζ = 1/4*": [30, 39, 58, 64, 70, 75, 88, 89, 99, 103, 123, 125, 130, 133, 142, 145, 146, 157, 158, 173, 190, 190, 196, 207, 226, 249, 256, 271, 294, 295, 308, 309, 312, 330, 335, 339, 344, 346, 358, 366, 367, 379, 380, 386, 390, 404, 412, 418, 421, 430, 440, 455, 462, 477, 486, 502, 510, 530, 531, 544, 572, 589, 605, 624, 678, 716], "ζ = 1/2": [49, 52, 64, 73, 79, 79, 81, 96, 106, 118, 119, 119, 132, 133, 143, 145, 145, 151, 160, 164, 192, 198, 210, 214, 214, 221, 254, 282, 291, 292, 312, 314, 316, 316, 328, 344, 352, 360, 360, 362, 371, 376, 380, 382, 386, 401, 404, 418, 427, 429, 433, 453, 461, 481, 498, 503, 516, 522, 530, 533, 589, 594, 599, 617, 702, 703]}, "(0, ζ, 0)": {"ζ = 0": [0, 0, 0, 62, 72, 75, 83, 90, 92, 106, 111, 131, 136, 139, 143, 144, 144, 152, 163, 168, 187, 201, 201, 216, 233, 254, 262, 266, 267, 288, 298, 299, 321, 326, 329, 336, 341, 356, 358, 362, 370, 378, 383, 386, 387, 391, 415, 418, 431, 443, 444, 454, 472, 473, 476, 485, 522, 534, 538, 552, 554, 582, 591, 658, 664, 719], "ζ = 1/2*": [45, 50, 59, 69, 74, 82, 87, 89, 96, 107, 114, 121, 126, 127, 141, 143, 148, 154, 158, 162, 167, 205, 211, 219, 226, 257, 266, 266, 275, 281, 297, 300, 317, 320, 323, 329, 342, 353, 362, 368, 371, 373, 381, 384, 392, 396, 413, 418, 427, 440, 443, 454, 470, 482, 489, 493, 523, 536, 536, 555, 558, 579, 608, 662, 670, 717], "ζ = 1": [57, 62, 72, 76, 81, 85, 88, 94, 96, 102, 111, 117, 118, 138, 144, 145, 145, 153, 155, 167, 169, 186, 192, 218, 237, 261, 266, 274, 275, 281, 298, 301, 302, 309, 310, 321, 356, 360, 363, 367, 367, 378, 386, 389, 392, 403, 404, 416, 422, 435, 438, 462, 469, 488, 492, 506, 524, 534, 544, 557, 561, 573, 623, 665, 676, 715]}, "(0, 0, ζ)": {"ζ = 0": [0, 0, 0, 62, 75, 79, 83, 90, 91, 106, 106, 136, 139, 139, 144, 144, 152, 163, 168, 182, 183, 200, 201, 201, 229, 254, 262, 266, 272, 287, 298, 303, 306, 326, 329, 336, 341, 351, 356, 362, 362, 370, 378, 383, 388, 402, 414, 419, 430, 443, 454, 464, 465, 473, 476, 501, 502, 538, 546, 547, 554, 582, 610, 623, 676, 719], "ζ = 1/2": [-7, 38, 45, 58, 59, 79, 98, 99, 102, 107, 110, 121, 131, 141, 141, 152, 159, 160, 160, 170, 181, 185, 210, 215, 221, 253, 267, 273, 275, 286, 291, 304, 312, 315, 323, 336, 352, 357, 362, 366, 369, 374, 374, 381, 402, 406, 412, 413, 420, 423, 441, 449, 456, 479, 483, 520, 526, 540, 543, 554, 555, 577, 631, 636, 677, 716], "ζ = 1": [57, 62, 72, 76, 81, 85, 88, 94, 96, 102, 111, 117, 118, 138, 144, 145, 145, 153, 155, 167, 169, 186, 192, 218, 237, 261, 266, 274, 275, 281, 298, 301, 302, 309, 310, 321, 356, 360, 363, 367, 367, 378, 386, 389, 392, 403, 404, 416, 422, 435, 438, 462, 469, 488, 492, 506, 524, 534, 544, 557, 561, 573, 623, 665, 676, 715]}}, "density_of_states": {"bin_width_cm-1": 40, "percent_of_modes": [2, 6, 9, 10, 7, 5, 4, 9, 7, 10, 8, 5, 4, 6, 3, 2, 1, 2], "percent_imaginary": "<0.1"}, "mean_frequency_cm-1": null, "zero_point_energy_meV_per_atom": null, "vibrational_entropy_J_per_K_mol_atoms": null, "isochoric_heat_capacity_J_per_K_mol_atoms": null}, "structure": {"cell": {"a": 7.563, "b": 11.047, "c": 7.537}, "sites": [["Pr", "4c", 0.2476, 0, 0], ["Pr", "4d", 0, 0.2177, 0.3402], ["Pr", "4e", 0.5, 0.2241, 0.7189], ["Ru", "4c", 0.2515, 0, 0.533], ["O", "2a", 0, 0, 0.4578], ["O", "2b", 0.5, 0, 0.6184], ["O", "4d", 0, 0.1329, 0.058], ["O", "4e", 0.5, 0.1306, 0], ["O", "8f", 0.2107, 0.124, 0.7196], ["O", "8f", 0.2938, 0.1259, 0.3618]], "relaxed_in": "r²SCAN", "starting_structure": "a measured one from the Crystallography Open Database"}, "ground_state": {"method": "r²SCAN", "program": "our DFT code", "energy_above_hull_meV_per_atom": 0, "magnetic_order_without_4f_moments": "antiferromagnetic"}, "notes_on_the_results": {"notes": ["The force constants are from frozen waves at 8 distinct wavevectors, on a superlattice that is at least 13 Å across. One more wave was calculated, where the interpolation was imaginary.", "It isn't settled whether any mode is imaginary. The lowest calculated mode is 7i cm⁻¹ at q = (0, 0, 1/2). That mode's stiffness is within the calculation's noise of zero. It has 74% of its kinetic energy on Pr and 17% on O, and moves the atoms mostly along c. Pr moves furthest.", "The optical frequencies at Γ are without the shift of the longitudinal modes, which takes none above the highest.", "The sums over the modes don't count as values, since they need every mode to be real, which is in doubt. With every imaginary mode taken as a real one of the same size, the sums over the zone give a mean frequency of 313 cm⁻¹, a zero-point energy of 58.2 meV per atom, and at 298 K an entropy of 22.7 and a heat capacity of 20.1 J/(K·mol of atoms).", "The forces are those of its calculated antiferromagnetic order at 0 K.", "The dispersion's lines are in the reciprocal axes of the conventional cell, and run from Γ up to the wave that doubles the primitive cell. A point with * is interpolated, which is least sure for the lowest branches, and can make a real mode imaginary. At ζ = 0 the longitudinal modes have their shift for that direction. The moments make some equivalent directions unlike. Each line is only one of those, and its indices don't say which. Here the interpolation may well make the lowest modes too soft.", "The remaining notes are on the crystal's structure and ground state.", "The crystal's relaxation began in space group Cmcm with 22 atoms in the primitive cell, and didn't keep that symmetry.", "The pattern of the opposed spins is in doubt, since the order that was lowest in rougher runs seems to lack a change of structure by which the ground state gained.", "Without a U, the gap in r²SCAN of a compound with moments on an open d shell can be several times too narrow.", "The ground state leaves out spin–orbit coupling, which is strong on Ru, and can change or remove the moments, and with them the order and any gap."]}, "run_times": {"this_property": ["Our DFT code, r²SCAN single point, 361 runs (spin-polarised): from 37 s (44 atoms, 32 k-points) to 6.2 min (176 atoms, 8 k-points) on 16 vCPUs, summing to 13 h.", "Our DFT code, PBEsol+U single point, 2 runs (44 atoms, spin-polarised): 41 s (18 k-points) and 52 s (75 k-points) on 16 vCPUs (AMD EPYC).", "Our DFT code, PBEsol+U relaxation (44 atoms, 18 k-points, spin-polarised, 8 steps): 2.7 min on 16 vCPUs (AMD EPYC).", "Our DFT code, PBEsol+U single point with band energies, 2 runs (44 atoms, 75 k-points, spin-polarised): 2.0 min (bands at 32 k-points) and 3.9 min (bands at 61 k-points) on 16 vCPUs (AMD EPYC).", "Our DFT code, PBEsol+U DFPT permittivity and Born charges with their ground state (44 atoms, 36 k-points, spin-polarised): 45 min on 32 vCPUs (Intel Xeon).", "phonopy, phonon spectrum and thermal properties from given force constants (22 atoms): 7 s on 4 vCPUs (AMD EPYC).", "phonopy, phonon density of states from given force constants (22 atoms): 3 s on 4 vCPUs (AMD EPYC).", "phonopy, phonon dispersion from given force constants (22 atoms): 2 s on 4 vCPUs (AMD EPYC).", "Together these used 238 vCPU-hours."]}}